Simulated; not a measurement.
{"formula": "LaYInSn", "space_group": "Amm2", "property": "electric field gradients and quadrupole couplings", "method": {"name": "r²SCAN", "program": "dft", "known_error": "In our tests on 74 crystals, none a known magnet or with a U, 83 quadrupole couplings lay typically 10% from the measured ones, but small ones can be far off, and in four salts with nearly degenerate d orbitals Fe's Mössbauer splittings were mostly 1.6 to 3 times too large."}, "notes": ["The gradients are for atoms at rest. Vzz is the tensor's principal value of largest size. A coupling is the size of eQVzz/h, for the isotope's tabulated quadrupole moment Q (Stone, IAEA, INDC(NDS)-0833, 2021).", "Spin–orbit coupling is left out, which can move the gradients at and beside In and Sn. In our tests it moved some heavy elements' by next to nothing, and Bi's in Bi₂Se₃ by over half.", "The gradients are those of the magnetic state, whose order, uneven filling of the orbitals or slight distortion can give a site a gradient or an asymmetry that the structure's symmetry forbids. Where it makes a site's atoms differ, the largest is given. An NQR line leaves out the hyperfine field of that order, which would split it."], "caution": "Some of these results are doubtful; see the notes after them.", "values": {"sites": {"La": {"Vzz_1e21_V_per_m2": -4.36, "asymmetry": 0.65, "isotope": "139La", "quadrupole_coupling_size_MHz": 21.7, "highest_NQR_line_MHz": 4.45}, "Y": {"Vzz_1e21_V_per_m2": -1.33, "asymmetry": 0.3}, "In": {"Vzz_1e21_V_per_m2": -11.1, "asymmetry": 0.69, "Vzz_axis": "along b", "isotope": "115In", "quadrupole_coupling_size_MHz": 206, "highest_NQR_line_MHz": 33.0}, "Sn": {"Vzz_1e21_V_per_m2": -8.24, "asymmetry": 0.74}}}, "structure": {"cell": {"a": 4.411, "b": 4.682, "c": 11.765}, "sites": [["La", "2a", 0, 0, 0], ["Y", "2b", 0.5, 0, 0.275], ["In", "2b", 0.5, 0, 0.5576], ["Sn", "2a", 0, 0, 0.7234]], "relaxed_in": "r²SCAN", "starting_structure": "a calculated one from the Alexandria database"}, "ground_state": {"method": "r²SCAN", "program": "dft", "energy_above_hull_meV_per_atom": 64, "magnetic_order": "ferromagnetic", "kind_of_order_is_decided_in_this_method": false}, "notes_on_the_results": {"notes": ["By Löwdin's projections, In's p orbital along the axis of Vzz holds 0.92 electrons, and the two across it 0.75 each on average. These counts move charge from anions to cations, so they compare only between sites with like neighbours, and to about 0.03 electron. In our tests an imbalance of under 0.2 electron followed the gradient poorly.", "At La, Y and Sn, a coarser mesh of k-points may change the gradient by up to a quarter, or by 0.04 × 10²¹ V/m² where it is small.", "The remaining notes are on the crystal's structure and ground state.", "The magnetic order is undecided, since a rougher run with opposed spins, which are slight within the atomic spheres, ended near or below parallel spins and wasn't followed up. DFT often gives a metal weak moments that the real one lacks, so this one's may not be real."]}, "run_times": {"this_property": ["r²SCAN single point with electric field gradients, 2 runs (4 atoms, spin-polarised): 89 s (3,234 k-points) and 4.7 min (8,400 k-points) on 16 vCPUs (AMD EPYC).", "r²SCAN single point (4 atoms, 1,760 k-points, spin-polarised): 82 s on 16 vCPUs (AMD EPYC).", "Together these used 2.0 vCPU-hours."]}}